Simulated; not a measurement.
{"series": "C on As's site in different crystals", "what_changes": "the host, in order of its band gap", "about": "These values are gathered from the members' own records, and the series may have further members that aren't given here. A pair of members is compared in the methods that have both. The methods disagree on it if two put it in opposite orders, each by more than any stated margin, and it's otherwise too close to tell if one is within that margin. Signs are counted likewise. A percentage is null where the mean size is within the margin. Agreement between methods doesn't show that they're right.", "quantities": [{"quantity": "the donor level, at which it stops being positive, in eV below the conduction-band bottom", "methods_and_checks": ["Each member is one guest atom in a supercell at one k-point, corrected for the cell's size, and usually by a larger cell in r²SCAN, which in narrow gaps has four. With VASP its structures were searched for in PBEsol and relaxed in r²SCAN, with rVV10 where that is named. The hybrids HSE06 and DD-RSH-CAM, in our DFT code, start mainly from those and from each other's, and r²SCAN's levels are set against HSE06's band edges, so the three aren't independent. Spin–orbit coupling is left out. Where an element has several sites, members may be on different ones. A value that isn't settled is left out, and the members' own records have further doubts. On 104 measured levels r²SCAN was 14% of the gap off on average, which passed our mark. It missed on 3d metals on a site and in Ge. On 105 measured levels HSE06 was 13% of the gap off on average, which passed our mark. It missed on 3d metals on a site, on interstitials and in Ge. On 98 measured levels DD-RSH-CAM was 16% of the gap off on average, which passed our mark. It missed on 3d metals on a site, on interstitials, in Ge, on single acceptors, on interstitial hydrogen and on 3d metals. The tests of the method as it's run here weren't blind: the calculation, and our rules for which values count, were refined after results on those cases had been seen, though nothing was fitted to them. In earlier blind tests against measurement, all three passed our mark on hydrogen and missed it on single donors, and r²SCAN passed it on 3d metals and missed it on single acceptors. A level in the gap is never negative, so the tally of signs says nothing here."], "members": [{"member": "InAs (F-43m)", "note": "None was found in each method."}, {"member": "As2Te3 (C2/m)", "r²SCAN+rVV10": 0.3, "HSE06": 0.27, "DD-RSH-CAM": 0.24}, {"member": "In3AlAs4 (P-43m)", "note": "None was found in each method."}, {"member": "As2Se3 (C2/m)", "note": "It is (+1/−1) in each method.", "r²SCAN+rVV10": 0.32, "HSE06": 0.32, "DD-RSH-CAM": 0.23}, {"member": "GaAs (F-43m)", "note": "None was found in each method."}, {"member": "Al2SbAs (P-4m2)", "note": "None was found in each method."}, {"member": "Ga7AlAs8 (F-43m)", "note": "None was found in each method."}, {"member": "Al4Sb3As (P-43m)", "note": "None was found in each method."}, {"member": "Ga3AlAs4 (P-43m)", "note": "None was found in each method."}, {"member": "BAs (F-43m)", "note": "None was found in each method."}, {"member": "Al8SbAs7 (F-43m)", "note": "None was found in each method."}, {"member": "GaAlAs2 (P-4m2)", "note": "None was found in each method."}, {"member": "As2Se3 (P2_1/c)", "r²SCAN+rVV10": 1.43, "HSE06": 1.46, "DD-RSH-CAM": 1.52}, {"member": "AlAs (F-43m)", "note": "None was found in each method."}, {"member": "InAl3As4 (P-43m)", "note": "None was found in each method."}], "agreement": {"margin": 0.05, "all methods": {"on_each_member's_sign": {"agree": 3, "disagree": 0}, "on_each_pair's_order": {"agree": 2, "disagree": 0, "too_close_to_tell": 1}}, "HSE06 against r²SCAN+rVV10": {"on_each_member's_sign": {"agree": 3, "disagree": 0}, "on_each_pair's_order": {"agree": 2, "disagree": 0, "too_close_to_tell": 1}, "mean_difference": 0.0, "mean_absolute_difference_as_percent_of_the_mean_size": 2.9, "mean_absolute_difference_in_changes_between_members_as_percent_of_their_mean_size": 5.3}, "DD-RSH-CAM against r²SCAN+rVV10": {"on_each_member's_sign": {"agree": 3, "disagree": 0}, "on_each_pair's_order": {"agree": 2, "disagree": 0, "too_close_to_tell": 1}, "mean_difference": -0.02, "mean_absolute_difference_as_percent_of_the_mean_size": 11.7, "mean_absolute_difference_in_changes_between_members_as_percent_of_their_mean_size": 15.9}}}, {"quantity": "the acceptor level, at which it turns negative, in eV above the valence-band top", "methods_and_checks": ["Each member is one guest atom in a supercell at one k-point, corrected for the cell's size, and usually by a larger cell in r²SCAN, which in narrow gaps has four. With VASP its structures were searched for in PBEsol and relaxed in r²SCAN, with rVV10 where that is named. The hybrids HSE06 and DD-RSH-CAM, in our DFT code, start mainly from those and from each other's, and r²SCAN's levels are set against HSE06's band edges, so the three aren't independent. Spin–orbit coupling is left out. Where an element has several sites, members may be on different ones. A value that isn't settled is left out, and the members' own records have further doubts. On 104 measured levels r²SCAN was 14% of the gap off on average, which passed our mark. It missed on 3d metals on a site and in Ge. On 105 measured levels HSE06 was 13% of the gap off on average, which passed our mark. It missed on 3d metals on a site, on interstitials and in Ge. On 98 measured levels DD-RSH-CAM was 16% of the gap off on average, which passed our mark. It missed on 3d metals on a site, on interstitials, in Ge, on single acceptors, on interstitial hydrogen and on 3d metals. The tests of the method as it's run here weren't blind: the calculation, and our rules for which values count, were refined after results on those cases had been seen, though nothing was fitted to them. In earlier blind tests against measurement, all three passed our mark on hydrogen and missed it on single donors, and r²SCAN passed it on 3d metals and missed it on single acceptors. A level in the gap is never negative, so the tally of signs says nothing here."], "members": [{"member": "InAs (F-43m)", "note": "A hydrogen-like model gives it in each method.", "r²SCAN+rVV10": 0.02, "HSE06": 0.02, "DD-RSH-CAM": 0.02}, {"member": "As2Te3 (C2/m)", "note": "None was found in HSE06 and DD-RSH-CAM.", "r²SCAN+rVV10": 0.71}, {"member": "In3AlAs4 (P-43m)", "note": "A hydrogen-like model gives it in each method.", "r²SCAN+rVV10": 0.04, "HSE06": 0.04, "DD-RSH-CAM": 0.04}, {"member": "As2Se3 (C2/m)", "note": "It is (+1/−1) in each method.", "r²SCAN+rVV10": 0.74, "HSE06": 0.7, "DD-RSH-CAM": 0.7}, {"member": "GaAs (F-43m)", "note": "A hydrogen-like model gives it in each method.", "r²SCAN": 0.03, "HSE06": 0.03, "DD-RSH-CAM": 0.03}, {"member": "Al2SbAs (P-4m2)", "note": "A hydrogen-like model gives it in r²SCAN+rVV10. A spread carrier makes it less sure in HSE06 and DD-RSH-CAM.", "r²SCAN+rVV10": 0.05, "HSE06": 0.08, "DD-RSH-CAM": 0.16}, {"member": "Ga7AlAs8 (F-43m)", "note": "A hydrogen-like model gives it in each method.", "r²SCAN": 0.04, "HSE06": 0.04, "DD-RSH-CAM": 0.04}, {"member": "Al4Sb3As (P-43m)", "note": "It is probably shallower than is given in r²SCAN+rVV10. A spread carrier makes it less sure in HSE06 and DD-RSH-CAM.", "r²SCAN+rVV10": 0.09, "HSE06": 0.14, "DD-RSH-CAM": 0.22}, {"member": "Ga3AlAs4 (P-43m)", "note": "A hydrogen-like model gives it in each method.", "r²SCAN": 0.04, "HSE06": 0.04, "DD-RSH-CAM": 0.04}, {"member": "BAs (F-43m)", "note": "A hydrogen-like model gives it in each method.", "r²SCAN": 0.07, "HSE06": 0.07, "DD-RSH-CAM": 0.07}, {"member": "Al8SbAs7 (F-43m)", "note": "A hydrogen-like model gives it in each method.", "r²SCAN": 0.08, "HSE06": 0.08, "DD-RSH-CAM": 0.08}, {"member": "GaAlAs2 (P-4m2)", "note": "A hydrogen-like model gives it in each method.", "r²SCAN": 0.04, "HSE06": 0.04, "DD-RSH-CAM": 0.04}, {"member": "As2Se3 (P2_1/c)", "r²SCAN+rVV10": 1.41, "HSE06": 1.49, "DD-RSH-CAM": 1.59}, {"member": "AlAs (F-43m)", "note": "A hydrogen-like model gives it in each method.", "r²SCAN": 0.1, "HSE06": 0.1, "DD-RSH-CAM": 0.1}, {"member": "InAl3As4 (P-43m)", "note": "A hydrogen-like model gives it in each method.", "r²SCAN": 0.09, "HSE06": 0.09, "DD-RSH-CAM": 0.09}], "agreement": {"margin": 0.05, "all methods": {"on_each_member's_sign": {"agree": 7, "disagree": 0, "too_close_to_tell": 7}, "on_each_pair's_order": {"agree": 41, "disagree": 0, "too_close_to_tell": 50}}, "DD-RSH-CAM against HSE06": {"on_each_member's_sign": {"agree": 8, "disagree": 0, "too_close_to_tell": 6}, "on_each_pair's_order": {"agree": 44, "disagree": 0, "too_close_to_tell": 47}, "mean_difference": 0.0186, "mean_absolute_difference_as_percent_of_the_mean_size": 8.8, "mean_absolute_difference_in_changes_between_members_as_percent_of_their_mean_size": 10.3}, "r²SCAN against HSE06": {"on_each_member's_sign": {"agree": 4, "disagree": 0, "too_close_to_tell": 4}, "on_each_pair's_order": {"agree": 5, "disagree": 0, "too_close_to_tell": 23}, "mean_difference": 0.0, "mean_absolute_difference_as_percent_of_the_mean_size": 0.0, "mean_absolute_difference_in_changes_between_members_as_percent_of_their_mean_size": null}, "r²SCAN+rVV10 against HSE06": {"on_each_member's_sign": {"agree": 3, "disagree": 0, "too_close_to_tell": 3}, "on_each_pair's_order": {"agree": 10, "disagree": 0, "too_close_to_tell": 5}, "mean_difference": -0.02, "mean_absolute_difference_as_percent_of_the_mean_size": 8.1, "mean_absolute_difference_in_changes_between_members_as_percent_of_their_mean_size": 8.3}}}, {"quantity": "formation energy from the elements at 0 K, with the Fermi level in mid-gap, in eV", "methods_and_checks": ["The guest comes from its element at 0 K, and any atom that it replaces returns to its own, so no compound limits their chemical potentials. The Fermi level is in the middle of HSE06's gap, and each method has its own lowest charge there. The elements have r²SCAN's structures and magnetic orders in each method, but for weak moments and moves worth under 0.05 eV, and any change that r²SCAN found in a larger supercell is added in each. Unless it's noted otherwise, the r²SCAN and rev-vdW-DF2 values are VASP's, shifted by our DFT code's difference from it on single points in r²SCAN. The HSE06 value comes from the same code and supercells as its levels, with no dispersion forces. The rev-vdW-DF2 value comes from single points in VASP on r²SCAN's structures and spins, at each charge within 0.5 eV of the lowest in r²SCAN. HSE06's and rev-vdW-DF2's formation energies haven't been checked against measurements."], "members": [{"member": "InAs (F-43m)", "r²SCAN+rVV10": 3.44, "HSE06": 3.62, "rev-vdW-DF2": 3.0}, {"member": "As2Te3 (C2/m)", "r²SCAN+rVV10": 3.55, "HSE06": 3.64, "rev-vdW-DF2": 3.55}, {"member": "In3AlAs4 (P-43m)", "r²SCAN+rVV10": 2.97, "HSE06": 3.13, "rev-vdW-DF2": 2.52}, {"member": "As2Se3 (C2/m)", "r²SCAN+rVV10": 3.12, "HSE06": 3.02, "rev-vdW-DF2": 3.08}, {"member": "GaAs (F-43m)", "r²SCAN": 2.44, "HSE06": 2.53, "rev-vdW-DF2": 2.02}, {"member": "Al2SbAs (P-4m2)", "r²SCAN+rVV10": 2.28, "HSE06": 2.38, "rev-vdW-DF2": 1.83}, {"member": "Ga7AlAs8 (F-43m)", "r²SCAN": 2.23, "HSE06": 2.35, "rev-vdW-DF2": 1.78}, {"member": "Al4Sb3As (P-43m)", "r²SCAN+rVV10": 2.32, "HSE06": 2.43, "rev-vdW-DF2": 1.88}, {"member": "Ga3AlAs4 (P-43m)", "r²SCAN": 2.24, "HSE06": 2.34, "rev-vdW-DF2": 1.8}, {"member": "BAs (F-43m)", "r²SCAN": 1.57, "HSE06": 1.77, "rev-vdW-DF2": 1.1}, {"member": "Al8SbAs7 (F-43m)", "r²SCAN": 2.12, "HSE06": 2.22, "rev-vdW-DF2": 1.69}, {"member": "GaAlAs2 (P-4m2)", "r²SCAN": 2.12, "HSE06": 2.23, "rev-vdW-DF2": 1.68}, {"member": "As2Se3 (P2_1/c)", "r²SCAN+rVV10": 3.16, "HSE06": 3.17, "rev-vdW-DF2": 3.18}, {"member": "AlAs (F-43m)", "r²SCAN": 2.01, "HSE06": 2.11, "rev-vdW-DF2": 1.58}, {"member": "InAl3As4 (P-43m)", "r²SCAN": 2.13, "HSE06": 2.26, "rev-vdW-DF2": 1.68}], "agreement": {"margin": 0.1, "all methods": {"on_each_member's_sign": {"agree": 15, "disagree": 0}, "on_each_pair's_order": {"agree": 83, "disagree": 2, "too_close_to_tell": 20}}, "rev-vdW-DF2 against HSE06": {"on_each_member's_sign": {"agree": 15, "disagree": 0}, "on_each_pair's_order": {"agree": 83, "disagree": 2, "too_close_to_tell": 20}, "mean_difference": -0.455, "mean_absolute_difference_as_percent_of_the_mean_size": 17.8, "mean_absolute_difference_in_changes_between_members_as_percent_of_their_mean_size": 35.9}, "r²SCAN against HSE06": {"on_each_member's_sign": {"agree": 8, "disagree": 0}, "on_each_pair's_order": {"agree": 22, "disagree": 0, "too_close_to_tell": 6}, "mean_difference": -0.119, "mean_absolute_difference_as_percent_of_the_mean_size": 5.3, "mean_absolute_difference_in_changes_between_members_as_percent_of_their_mean_size": 14.3}, "r²SCAN+rVV10 against HSE06": {"on_each_member's_sign": {"agree": 7, "disagree": 0}, "on_each_pair's_order": {"agree": 16, "disagree": 1, "too_close_to_tell": 4}, "mean_difference": -0.0786, "mean_absolute_difference_as_percent_of_the_mean_size": 3.5, "mean_absolute_difference_in_changes_between_members_as_percent_of_their_mean_size": 18.4}}}]}